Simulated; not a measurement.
{"formula": "Ti2FePtSb2", "space_group": "I-42d", "property": "doping limits", "method": {"name": "r²SCAN supercells of the charged native defects, at one k-point, corrected for their size, and set against HSE06's band edges", "program": "VASP 6.6.1, with our DFT code for the band edges and the permittivity, and pydefect 0.10.1 for the correction", "known_error": "Where two crystals' limits differed by 0.75 eV or more, the one with the lower value had reached the higher measured carrier density in 26 of 26 p-type pairs, mostly against three oxides, and 36 of 47 n-type ones, and in wide gaps the limits can be too hopeful by 0.7 eV or more."}, "notes": ["A limit is the Fermi level at which the first of these native defects costs nothing, and says nothing of whether a dopant dissolves or is shallow."], "caution": "The crystal's structure or ground state is in some doubt; see the notes after the results.", "values": {"host_band_gap_eV": 1.59, "p_type_limit_above_valence_band_eV": 0.42, "n_type_limit_below_conduction_band_eV": 0.45, "growth_for_these_limits": "the best for each doping"}, "structure": {"cell": {"a": 6.056, "c": 11.966}, "sites": [["Ti", "8d", 0.2374, 0.25, 0.125], ["Fe", "4a", 0, 0, 0], ["Pt", "4b", 0, 0, 0.5], ["Sb", "8d", 0.769, 0.25, 0.125]], "relaxed_in": "r²SCAN", "starting_structure": "a calculated one from the Open Quantum Materials Database"}, "ground_state": {"method": "r²SCAN", "program": "our DFT code", "energy_above_hull_meV_per_atom": 0, "magnetic_order": "none"}, "notes_on_the_results": {"notes": ["The limits are from vacancies of Ti, Fe, Pt and Sb; interstitial Ti, Fe, Pt and Sb; the antisites Ti on Fe, Ti on Pt, Ti on Sb, Fe on Ti, Fe on Pt, Fe on Sb, Pt on Ti, Pt on Fe, Pt on Sb, Sb on Ti, Sb on Fe and Sb on Pt. Net charges are in brackets, with any spin. The elements' usual charges are no guide here, so each is taken with its electrons paired at growing charges of both signs, up to one that is too great for it, and beyond 4 only as far as its ions' full charges lead. Unpaired electrons are tried where one of those states has a level for them. A listed state needn't be the defect's stable one anywhere in the gap, and at a high charge may include carriers that the host traps beside it. High spins are tried on an added Fe atom, but seldom on those around a defect. A defect that rebuilds its bonds in a way that wasn't calculated may cost less, which would make a limit too hopeful. The supercell has 60 atoms, and its images lie 11.3 Å apart. There, at one mean-value k-point, away from Γ, VASP relaxed 399 defect structures with PBEsol, and then, with r²SCAN, each defect's best at each charge that it held. A relaxation stops, often at its first step in the second functional, once it is predicted to gain under 4 meV more in the first or 8 meV in the second, and that gain is counted. One that runs out of steps may have up to 50 meV left. The size correction (after Kumagai and Oba) uses a static permittivity of 32 to 34 by axis.", "Aligned by the mean electrostatic potential, HSE06's valence-band top lies 0.26 eV below r²SCAN's, and its conduction-band bottom 0.29 eV above r²SCAN's, whose gap is 1.05 eV with the supercell's settings. These values leave out spin–orbit coupling, which narrows the ground state's gap by 0.05 eV. HSE06 may make the gap of a non-magnetic compound of Fe far too wide, as it does that of pyrite, FeS₂, by over 1 eV, and the limits then too deep. The chemical potentials are bounded by the crystal's competing phases, calculated in our DFT code with r²SCAN at 0 K. Any lower form of its own formula is ignored.", "p-type limit: 0.42 eV, counted from the valence-band top into the gap. With the Fermi level there, Pt on Fe (2+) costs nothing. This is in the growth that favours p-type doping most, with chemical potentials, counted from the elements at 0 K, of −1.02 eV for Ti, 0.00 eV for Fe, −1.89 eV for Pt and −0.12 eV for Sb, in equilibrium with elemental Fe, solid TiSb from the Materials Project and solid TiSb₂ from the Materials Project.", "In that growth, with the Fermi level at the valence-band top, the formation energies, in the order in which the donors would pin it, are −0.83 eV for Pt on Fe (2+), 0.15 eV for interstitial Ti (4+), 0.12 eV for the Fe vacancy (2+), 0.58 eV for interstitial Ti (3+, spin 1/2), 0.84 eV for interstitial Fe (4+, spin 2), 0.69 eV for interstitial Fe (3+, spin 5/2), 0.61 eV for interstitial Fe (2+, spin 2), 0.74 eV for interstitial Ti (2+, spin 1), 0.76 eV for Fe on Ti (2+, spin 1), 1.76 eV for Sb on Pt (4+, spin 1/2), 2.54 eV for Ti on Fe (5+, spin 1/2), 2.06 eV for interstitial Pt (4+), 1.69 eV for interstitial Pt (3+, spin 1/2), 2.42 eV for Fe on Ti (4+), 1.29 eV for Sb on Ti (2+, spin 1/2), 2.65 eV for Ti on Fe (4+, spin 1), 2.82 eV for interstitial Sb (4+, spin 1/2), 2.96 eV for Sb on Fe (4+, spin 3/2), 2.98 eV for Pt on Ti (4+), 2.32 eV for Pt on Ti (3+, spin 1/2), 2.33 eV for Sb on Pt (3+, spin 1), 0.79 eV for interstitial Fe (+, spin 3/2), 4.08 eV for Pt on Sb (5+), 2.61 eV for Ti on Fe (3+, spin 3/2), 2.65 eV for Pt on Sb (3+, spin 1), 3.76 eV for Ti on Pt (4+), 2.87 eV for Fe on Sb (3+), 2.88 eV for Ti on Sb (3+, spin 1), 0.97 eV for Fe on Ti (+, spin 3/2), 3.12 eV for interstitial Sb (3+), 2.12 eV for interstitial Pt (2+, spin 1), 2.17 eV for Fe on Sb (2+, spin 1/2), 3.61 eV for Sb on Fe (3+, spin 1), 2.43 eV for the Ti vacancy (2+), 2.46 eV for Ti on Fe (2+, spin 2), 2.53 eV for interstitial Sb (2+, spin 3/2), 2.56 eV for Pt on Sb (2+, spin 1/2), 1.32 eV for the Fe vacancy (+, spin 1/2), 1.33 eV for Sb on Ti (+), 2.66 eV for Pt on Ti (2+, spin 1), 1.35 eV for interstitial Ti (+, spin 3/2), 2.76 eV for Ti on Sb (2+, spin 3/2), 3.05 eV for Sb on Pt (2+, spin 1/2), 3.08 eV for Ti on Pt (2+), 1.91 eV for the Ti vacancy (+, spin 3/2), 4.22 eV for the Sb vacancy (2+, spin 1/2), 4.30 eV for Sb on Fe (2+, spin 1/2), 2.49 eV for Ti on Fe (+, spin 5/2), 2.71 eV for Fe on Sb (+, spin 1), 2.77 eV for interstitial Pt (+, spin 1/2), 2.83 eV for Ti on Sb (+, spin 1), 3.10 eV for Pt on Sb (+, spin 1), 3.30 eV for Pt on Ti (+, spin 1/2), 3.33 eV for interstitial Sb (+, spin 1), 3.45 eV for Ti on Pt (+, spin 1/2), 3.90 eV for Sb on Pt (+), 4.62 eV for the Sb vacancy (+) and 5.05 eV for Sb on Fe (+). Where a defect costs more at a greater charge, by these energies it never takes that charge with the Fermi level in the gap. Pt on Fe (2+) has 4 Sb at 2.67 Å and 4 Ti at 2.68 Å, where Fe had 4 Sb at 2.55 Å and 4 Ti at 2.57 Å.", "n-type limit: 0.45 eV, counted from the conduction-band bottom into the gap. With the Fermi level there, Fe on Pt (2−) costs nothing. This is in the growth that favours n-type doping most, with chemical potentials, counted from the elements at 0 K, of −0.60 eV for Ti, −0.44 eV for Fe, −1.40 eV for Pt and −0.56 eV for Sb, in equilibrium with solid Ti₃Pt₄Sb₄ from OQMD, solid TiPt from the Materials Project and solid Ti₁₀PtSb₅ (structure by analogy). The limit depends on how stable solid Ti₃Pt₄Sb₄ and solid Ti₁₀PtSb₅ really are, for which only a predicted structure was used.", "In that growth, with the Fermi level at the conduction-band bottom, the formation energies, in the order in which the acceptors would pin it, are −0.90 eV for Fe on Pt (2−), −1.03 eV for the Ti vacancy (4−), −0.47 eV for the Ti vacancy (3−, spin 1/2), 0.26 eV for Pt on Sb (4−, spin 1/2), 0.17 eV for the Ti vacancy (2−, spin 1), 0.35 eV for Fe on Sb (4−, spin 3/2), 0.56 eV for Ti on Fe (4−), 0.73 eV for Ti on Pt (5−, spin 1/2), 0.66 eV for Ti on Pt (4−, spin 1), 0.57 eV for Fe on Sb (3−, spin 2), 0.63 eV for Pt on Sb (3−, spin 1), 0.77 eV for Ti on Fe (3−, spin 1/2), 1.08 eV for the Pt vacancy (4−), 0.61 eV for Ti on Sb (2−, spin 1/2), 0.94 eV for Ti on Pt (3−, spin 3/2), 1.40 eV for Pt on Ti (4−), 1.06 eV for the Pt vacancy (3−, spin 1/2), 0.83 eV for the Pt vacancy (2−, spin 1), 0.85 eV for Fe on Ti (2−, spin 2), 0.93 eV for Fe on Sb (2−, spin 5/2), 1.89 eV for the Sb vacancy (4−, spin 1/2), 1.03 eV for Ti on Fe (2−, spin 1), 1.77 eV for Pt on Ti (3−, spin 1/2), 1.30 eV for Pt on Sb (2−, spin 3/2), 2.90 eV for Fe on Ti (4−), 2.28 eV for the Sb vacancy (3−, spin 1), 1.57 eV for Ti on Pt (2−, spin 2), 0.80 eV for Ti on Sb (−), 1.71 eV for the Fe vacancy (2−), 1.10 eV for Fe on Ti (−, spin 5/2), 5.64 eV for Sb on Pt (5−), 2.28 eV for Pt on Ti (2−, spin 1), 5.94 eV for Sb on Fe (5−), 2.51 eV for interstitial Fe (2−), 1.29 eV for the Pt vacancy (−, spin 1/2), 5.27 eV for Sb on Pt (4−, spin 1/2), 1.41 eV for the Ti vacancy (−, spin 3/2), 2.84 eV for interstitial Pt (2−), 2.84 eV for the Sb vacancy (2−, spin 3/2), 2.99 eV for interstitial Ti (2−), 1.59 eV for Ti on Fe (−, spin 3/2), 6.68 eV for Sb on Fe (4−, spin 1/2), 5.05 eV for Sb on Pt (3−, spin 1), 1.89 eV for the Fe vacancy (−, spin 1/2), 5.88 eV for Sb on Fe (3−, spin 1), 2.08 eV for Fe on Sb (−, spin 2), 2.11 eV for Pt on Sb (−, spin 1), 2.17 eV for Ti on Pt (−, spin 5/2), 2.31 eV for Sb on Ti (−), 2.55 eV for interstitial Ti (−, spin 1/2), 5.25 eV for Sb on Pt (2−, spin 1/2), 2.84 eV for Pt on Ti (−, spin 3/2), 5.71 eV for Sb on Fe (2−, spin 3/2), 5.85 eV for interstitial Sb (2−, spin 1/2), 3.11 eV for interstitial Pt (−, spin 1/2), 3.64 eV for the Sb vacancy (−, spin 1), 5.45 eV for interstitial Sb (−, spin 1), 5.74 eV for Sb on Pt (−, spin 1) and 5.96 eV for Sb on Fe (−, spin 1). Where a defect costs more at a greater charge, by these energies it never takes that charge with the Fermi level in the gap. Fe on Pt (2−) has 4 Ti at 2.54 Å and 4 Sb at 2.57 Å, where Pt had 4 Ti at 2.66 Å and 4 Sb at 2.68 Å.", "The Ti vacancy (4+), the Ti vacancy (3+), the Fe vacancy (4+), the Fe vacancy (3+), the Pt vacancy (2+), the Pt vacancy (+), the Sb vacancy (3+), Ti on Pt (3+), Ti on Sb (5+), Ti on Sb (4+), Fe on Ti (3+), Fe on Pt (2+), Fe on Pt (+), Fe on Sb (5+), Fe on Sb (4+), Pt on Fe (4+), Pt on Fe (3+), Pt on Sb (7+), Pt on Sb (4+), Pt on Sb (6+) and Sb on Ti (3+) are left out, since each doesn't hold that charge here, and takes electrons from the valence band or from distant atoms. The Fe vacancy (4−), the Fe vacancy (3−), interstitial Ti (4−), interstitial Ti (3−), interstitial Fe (4−), interstitial Fe (−), interstitial Fe (3−), interstitial Pt (4−), interstitial Pt (3−), interstitial Sb (3−), Ti on Sb (3−), Fe on Ti (3−), Fe on Ti (5−), Fe on Pt (4−), Fe on Pt (3−), Pt on Fe (2−), Pt on Fe (−), Sb on Ti (3−), Sb on Ti (2−), Sb on Pt (7−) and Sb on Pt (6−) are left out, since each doesn't hold that charge here, and gives electrons to the conduction band or to distant atoms. Whether a defect holds a charge was tested only in PBEsol or r²SCAN, so a state that is left out might be held with the Fermi level between r²SCAN's band edge and HSE06's. A hole or an electron in a wide orbital that is made of a band's own states is taken to move with that band's edge from r²SCAN to HSE06. The formation energies above include that change, which is 0.52 eV for the Ti vacancy (2+), 0.52 eV for the Ti vacancy (+, spin 3/2), 0.29 eV for the Fe vacancy (+, spin 1/2), 0.26 eV for the Sb vacancy (2+, spin 1/2), 0.26 eV for interstitial Ti (3+, spin 1/2), 0.26 eV for interstitial Fe (2+, spin 2), 0.77 eV for interstitial Fe (4+, spin 2), 0.52 eV for interstitial Fe (3+, spin 5/2), 0.52 eV for interstitial Pt (4+), 0.26 eV for Ti on Fe (2+, spin 2), 0.77 eV for Ti on Fe (4+, spin 1), 0.52 eV for Ti on Fe (3+, spin 3/2), 0.77 eV for Ti on Fe (5+, spin 1/2), 0.26 eV for Ti on Pt (+, spin 1/2), 0.52 eV for Ti on Sb (+, spin 1), 1.03 eV for Ti on Sb (3+, spin 1), 0.77 eV for Ti on Sb (2+, spin 3/2), 0.26 eV for Fe on Ti (2+, spin 1), 0.52 eV for Fe on Ti (4+), 0.52 eV for Fe on Sb (+, spin 1), 0.52 eV for Pt on Ti (4+), 0.26 eV for Pt on Sb (3+, spin 1), 0.52 eV for Pt on Sb (5+), 0.26 eV for Sb on Ti (2+, spin 1/2), 0.26 eV for the Ti vacancy (−, spin 3/2), 1.14 eV for the Fe vacancy (2−), 0.86 eV for the Fe vacancy (−, spin 1/2), 0.29 eV for the Pt vacancy (2−, spin 1), 1.14 eV for the Pt vacancy (4−), 0.29 eV for the Pt vacancy (−, spin 1/2), 0.86 eV for the Pt vacancy (3−, spin 1/2), 1.14 eV for interstitial Ti (2−), 0.57 eV for interstitial Ti (−, spin 1/2), 0.29 eV for interstitial Pt (−, spin 1/2), 0.86 eV for interstitial Sb (−, spin 1), 1.43 eV for interstitial Sb (2−, spin 1/2), 0.26 eV for Fe on Sb (−, spin 2), 0.29 eV for Sb on Fe (−, spin 1), 0.57 eV for Sb on Fe (3−, spin 1), 0.57 eV for Sb on Fe (5−), 0.29 eV for Sb on Fe (2−, spin 3/2), 1.43 eV for Sb on Fe (4−, spin 1/2), 0.29 eV for Sb on Pt (−, spin 1), 0.57 eV for Sb on Pt (5−) and 0.29 eV for Sb on Pt (4−, spin 1/2).", "The remaining notes are on the crystal's structure and ground state.", "Without spin–orbit coupling, a narrow gap in r²SCAN of a compound of Sb, Te, Hg or Tl can be too wide as well as too narrow."]}, "run_times": {"this_property": ["Our DFT code, r²SCAN single point (12 atoms, 75 k-points): 9 s on 4 vCPUs (AMD EPYC).", "Our DFT code, HSE06 single point with band energies (12 atoms, 75 k-points, bands at 4 k-points): 1.8 min on 16 vCPUs (AMD EPYC).", "Our DFT code, r²SCAN single point with band energies (12 atoms, 5×5×5 k-mesh, bands at 4 k-points): 9 s on 4 vCPUs (AMD EPYC).", "Our DFT code, r²SCAN DFPT Γ-point phonons, permittivity and Born charges with their ground state (12 atoms, 5×5×5 k-mesh, further k-points of its own for the field's response): 55 s on 16 vCPUs (AMD EPYC).", "pydefect, finite-size charge corrections, 596 runs: 2 to 4 s each on 4 vCPUs, summing to 23 min.", "Its runs, timed or not, include those on the perfect crystal, and any on an element, but not those behind its hull of competing phases."]}}